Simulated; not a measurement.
{"series": "W((CH3)3CN)2(N(CH3)2)2* → W(CH3C(CH2)(CH3)N)((CH3)3CN)(N(CH3)2)2* + H*, on the clean faces of conductors", "what_changes": "the face", "about": "These values are gathered from the members' own records, and the series may have further members that aren't given here. A pair of members is compared in the methods that have both. The methods disagree on it if two put it in opposite orders, each by more than any stated margin, and it's otherwise too close to tell if one is within that margin. Signs are counted likewise. A percentage is null where the mean size is within the margin. Agreement between methods doesn't show that they're right.", "quantities": [{"quantity": "the reaction's energy, in eV", "methods_and_checks": ["Plane-wave PAW DFT. rev-vdW-DF2 made the structures and vibrations, from starts that learned potentials proposed, and r²SCAN+rVV10, optB88-vdW and RPBE are single points on those structures. optB88-vdW is close kin to rev-vdW-DF2, so their agreement shows little, and RPBE has no dispersion, so it binds large fragments too weakly. A star marks what is adsorbed. Each fragment is alone in its cell on a clean face, where a film that grows is crowded and rough. Energies are electronic, with no zero-point energy unless they say so. Against 9 binding energies of H, O and small molecules on Ru, Rh and Ir, derived from measurements, the mean absolute error was 0.33 eV (29% of the mean size) in rev-vdW-DF2, 0.49 (43%) in r²SCAN+rVV10, 0.33 (29%) in optB88-vdW and 0.29 (25%) in RPBE. In rev-vdW-DF2, all of them were too strong. RPBE's error is mostly that of NH₃ and two alkanes, which it binds too weakly or not at all. In rev-vdW-DF2, 7 differences between them of over 0.2 eV (0.61 on average) were 25% off, and 100% had the right sign. So rev-vdW-DF2 missed our pass mark (0.2 eV and 25%, with differences under 50% off and 85% right in sign). Trends between faces are barely tested. No measured case had a halogen, a precursor or a large ligand, or was on Mo or a compound. In all 26 whole reactions that were checked against tabulated enthalpies (of metal halides, carbonyls and RuO₄), all four methods put the way from the gaseous precursor to the film too far uphill, by a mean 1.6 to 1.9 eV a molecule (47% to 57% of the mean size). Their spread doesn't show this error, and how it's shared among the steps is unknown."], "members": [{"member": "W(110)", "rev-vdW-DF2": -0.68, "r²SCAN+rVV10": -0.81, "optB88-vdW": -0.56, "RPBE": -0.55}, {"member": "tetragonal WSi₂(112)", "rev-vdW-DF2": -0.57, "r²SCAN+rVV10": -0.66, "optB88-vdW": -0.57, "RPBE": -0.19}], "agreement": {"margin": 0.05, "all methods but RPBE": {"on_each_member's_sign": {"agree": 2, "disagree": 0}, "on_each_pair's_order": {"agree": 0, "disagree": 0, "too_close_to_tell": 1}}, "all methods": {"on_each_member's_sign": {"agree": 2, "disagree": 0}, "on_each_pair's_order": {"agree": 0, "disagree": 0, "too_close_to_tell": 1}}, "r²SCAN+rVV10 against rev-vdW-DF2": {"on_each_member's_sign": {"agree": 2, "disagree": 0}, "on_each_pair's_order": {"agree": 1, "disagree": 0}, "mean_difference": -0.11, "mean_absolute_difference_as_percent_of_the_mean_size": 17.6, "mean_absolute_difference_in_changes_between_members_as_percent_of_their_mean_size": 36.4}, "optB88-vdW against rev-vdW-DF2": {"on_each_member's_sign": {"agree": 2, "disagree": 0}, "on_each_pair's_order": {"agree": 0, "disagree": 0, "too_close_to_tell": 1}, "mean_difference": 0.06, "mean_absolute_difference_as_percent_of_the_mean_size": 9.6, "mean_absolute_difference_in_changes_between_members_as_percent_of_their_mean_size": 109.1}, "RPBE against rev-vdW-DF2": {"on_each_member's_sign": {"agree": 2, "disagree": 0}, "on_each_pair's_order": {"agree": 1, "disagree": 0}, "mean_difference": 0.255, "mean_absolute_difference_as_percent_of_the_mean_size": 40.8, "mean_absolute_difference_in_changes_between_members_as_percent_of_their_mean_size": 227.3}}}, {"quantity": "the barrier, as the rise from the reactants to the highest of them, the top and the products, in eV", "methods_and_checks": ["Plane-wave PAW DFT. rev-vdW-DF2 made the structures and vibrations, from starts that learned potentials proposed, and r²SCAN+rVV10, optB88-vdW and RPBE are single points on those structures. optB88-vdW is close kin to rev-vdW-DF2, so their agreement shows little, and RPBE has no dispersion, so it binds large fragments too weakly. A star marks what is adsorbed. Each fragment is alone in its cell on a clean face, where a film that grows is crowded and rough. Energies are electronic, with no zero-point energy unless they say so. Against 15 barriers of small molecules on Ru, Rh, Ir and NiAl, derived from measurements (three are those of functionals that match molecular beams, one of them RPBE), the mean absolute error was 0.41 eV (46% of the mean size) in rev-vdW-DF2, 0.50 (55%) in r²SCAN+rVV10, 0.35 (39%) in optB88-vdW and 0.16 (18%) in RPBE. On average rev-vdW-DF2 put the 7 from the gas 0.56 eV (77%) too low, the 5 splittings on the surface 0.29 eV (31%) too low and the 3 recombinations 0.28 eV (22%) too high. In rev-vdW-DF2, 29 differences between them of over 0.2 eV (0.87 on average) were 58% off, and 86% had the right sign. So rev-vdW-DF2 missed our pass mark (0.2 eV and 25%, with differences under 50% off and 85% right in sign). RPBE met it. Trends between faces are barely tested. No measured case had a halogen, a precursor or a large ligand, or was on Mo or a silicide. In all 26 whole reactions that were checked against tabulated enthalpies (of metal halides, carbonyls and RuO₄), all four methods put the way from the gaseous precursor to the film too far uphill, by a mean 1.6 to 1.9 eV a molecule (47% to 57% of the mean size). Their spread doesn't show this error, and how it's shared among the steps is unknown."], "members": [{"member": "W(110)", "rev-vdW-DF2": 0.55, "r²SCAN+rVV10": 0.58, "optB88-vdW": 0.64, "RPBE": 0.68}, {"member": "tetragonal WSi₂(112)", "rev-vdW-DF2": 1.73, "r²SCAN+rVV10": 1.73, "optB88-vdW": 1.84, "RPBE": 1.96}], "agreement": {"margin": 0.05, "all methods but RPBE": {"on_each_member's_sign": {"agree": 2, "disagree": 0}, "on_each_pair's_order": {"agree": 1, "disagree": 0}}, "all methods": {"on_each_member's_sign": {"agree": 2, "disagree": 0}, "on_each_pair's_order": {"agree": 1, "disagree": 0}}, "r²SCAN+rVV10 against rev-vdW-DF2": {"on_each_member's_sign": {"agree": 2, "disagree": 0}, "on_each_pair's_order": {"agree": 1, "disagree": 0}, "mean_difference": 0.015, "mean_absolute_difference_as_percent_of_the_mean_size": 1.3, "mean_absolute_difference_in_changes_between_members_as_percent_of_their_mean_size": 2.5}, "optB88-vdW against rev-vdW-DF2": {"on_each_member's_sign": {"agree": 2, "disagree": 0}, "on_each_pair's_order": {"agree": 1, "disagree": 0}, "mean_difference": 0.1, "mean_absolute_difference_as_percent_of_the_mean_size": 8.8, "mean_absolute_difference_in_changes_between_members_as_percent_of_their_mean_size": 1.7}, "RPBE against rev-vdW-DF2": {"on_each_member's_sign": {"agree": 2, "disagree": 0}, "on_each_pair's_order": {"agree": 1, "disagree": 0}, "mean_difference": 0.18, "mean_absolute_difference_as_percent_of_the_mean_size": 15.8, "mean_absolute_difference_in_changes_between_members_as_percent_of_their_mean_size": 8.5}}}]}